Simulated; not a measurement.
{"formula": "Ni2P2O7", "space_group": "C2/m", "property": "relaxed structure and formation energy", "method": {"name": "r²SCAN+U (U = 2.4 eV on Ni)", "program": "dft", "known_error": "On oxides and halides with a U in our tests, it missed measured formation enthalpies by 0.03 eV per atom and volumes by 1% on average. Its competing phases and elements may have used any of our builds. Put on one zero, their energies agreed within 0.13 meV per atom in nine of ten, but about one magnetic run in fifty ended in another state."}, "notes": ["A learned potential took the relaxation's first steps, and DFT finished it. No distortion of lower symmetry was looked for, except any that an order of spins or orbitals brings, so the crystal may be unstable against one.", "The hull is built from a list of measured and predicted phases of these elements, in the same method. Most of those were relaxed by a learned potential and then loosely by DFT, which in a few left the potential's cell as it was.", "The energies of the metals with a U, and of O₂, F₂ and Cl₂, each have a shift that is fitted to measured formation enthalpies.", "A label such as O1 counts that element's sites, in the structure's order.", "The formation energy is relative to Ni's fitted energy, black P (measured enthalpies usually start from red P or else from white P, which lies higher) and O₂'s fitted energy.", "A real form can lie above another if it is made at high pressure or temperature. DFT can also misrank two forms, as r²SCAN puts rutile above anatase, and hcp Co above bcc.", "Its gap is called direct or indirect in the zone of the magnetic cell, which is twice as large as the crystal's primitive cell and folds its bands.", "In our tests on oxides of divalent Mn or Ni, the gap in r²SCAN with a U was mostly too narrow, by up to 1.8 eV.", "r²SCAN+U can choose the wrong magnetic order, or give one to a crystal that really has none."], "values": {"formation_energy_eV_per_atom": -2.09, "energy_above_hull_meV_per_atom": 10, "band_gap_eV": 4.05, "gap_is_direct": false, "least_direct_gap_eV": 4.11, "density_g_per_cm3": 4.18, "volume_Å3_per_atom": 10.52, "magnetic_order": "antiferromagnetic", "kind_of_order_is_decided_in_this_method": true, "net_moment_μB_per_formula_unit": 0.0, "dimensions_of_bonding": 3, "is_polar": false, "nearest_neighbours_Å": {"P–O": 1.52, "Ni–O": 2.03}, "neighbours": {"Ni": "6 O (2 at 2.03, 2 at 2.06 and 2 at 2.21 Å)", "P": "4 O (2 at 1.52, 1 at 1.53 and 1 at 1.56 Å)", "O1": "2 P at 1.56 Å (180° apart)", "O2": "1 P at 1.53 Å and 2 Ni at 2.03 Å", "O3": "1 P at 1.52 Å and 2 Ni at 2.06 and 2.21 Å"}, "shortest_distances_of_other_pairs_Å": {"Ni–Ni": 3.08}, "lowest_mixture_of_other_formulas": [{"formula": "Ni3(PO4)2", "space_group": "P2_1/c", "share_of_atoms": 0.591, "formation_energy_eV_per_atom": -1.996, "structure_is_from": "the Materials Project"}, {"formula": "NiP2O6", "space_group": "C2/c", "share_of_atoms": 0.409, "formation_energy_eV_per_atom": -2.218, "structure_is_from": "our own calculations"}], "energy_above_that_mixture_meV_per_atom": -3}, "measured": ["Measured: density 4.1698 g/cm³ (β, single crystal, 853 K, X-ray density, high-temperature Weissenberg X-ray).", "Measured on Ni2P2O7 (P21/c): volume 10.68 Å³/atom (diffraction).", "Measured on Ni2P2O7 (P21/c): volume 10.71 Å³/atom (diffraction)."], "structure": {"cell": {"a": 6.434, "b": 8.254, "c": 4.472, "beta": 102.87}, "sites": [["Ni", "4g", 0, 0.3135, 0], ["P", "4i", 0.2206, 0, 0.4079], ["O", "2c", 0, 0, 0.5], ["O", "4i", 0.3796, 0, 0.7171], ["O", "8j", 0.2298, 0.154, 0.2234]], "relaxed_in": "r²SCAN+U (U = 2.4 eV on Ni)", "before_relaxation": {"source": "a calculated one from the Materials Project", "space_group": "C2/m", "cell": {"a": 6.401, "b": 8.217, "c": 4.451, "beta": 102.68}, "sites": [["Ni", "4g", 0, 0.3133, 0], ["P", "4i", 0.2209, 0, 0.4079], ["O", "2c", 0, 0, 0.5], ["O", "4i", 0.3799, 0, 0.7176], ["O", "8j", 0.23, 0.1545, 0.2226]]}}, "notes_on_the_results": {"notes": ["Through its 6 O, Ni shares edges with 3 Ni, and corners with 6 P. Through its 4 O, P shares corners with 6 Ni and 1 P (P–O–P 180°).", "The crystal lies 10 meV per atom above another structure of this formula, a measured one (COD 1007247) in space group P2_1/c. That structure has a formation energy of −2.100 eV per atom and 10.4 Å³ per atom, and is listed with 22 atoms in its primitive cell. On its own mesh of k-points, that structure's gap is 4.2 eV in r²SCAN+U (a full calculation may find another magnetic order, and a gap that differs by about 1 eV).", "The relaxed crystal is itself among the listed phases, one from the Materials Project, and the Materials Project or the COD lists a sample in its space group.", "Occupations of the d shells' natural orbitals, out of 1 for each spin, with U = 2.4 eV on Ni: Ni, majority 1.00 × 5 and minority 1.00 × 3, 0.12, 0.10."]}, "run_times": {"relaxation_and_ground_state": ["r²SCAN+U single point, 15 runs: from 5 s (11 atoms, 80 k-points, spin-polarised) to 55 s (11 atoms, 360 k-points, spin-polarised) on 4 vCPUs, summing to 3.9 min.", "r²SCAN+U single point, 4 runs (22 atoms, spin-polarised, light settings): from 6 s (40 k-points) to 7 s (48 k-points) on 16 vCPUs (AMD EPYC), summing to 27 s.", "r²SCAN+U relaxation (11 atoms, 80 k-points, spin-polarised, 5 steps): 11 s on 4 vCPUs (AMD EPYC 9R45).", "r²SCAN+U single point with band energies, 3 runs (22 atoms, 180 k-points, spin-polarised): from 4 s (bands at 101 k-points) to 4 s (bands at 33 k-points) on one H100 GPU, summing to 12 s.", "Together these used 24 vCPU-minutes and 12 s of an H100."]}}